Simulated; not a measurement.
{"formula": "AlVTe2O8", "space_group": "P2_1/c", "property": "refractive index and optical absorption", "method": {"name": "r²SCAN+rVV10 by independent particles, moved to HSE06's gap, without excitons, local fields, phonons or spin–orbit coupling", "program": "dft", "known_error": "In our tests on 54 crystals with direct gaps over 1.2 eV, it missed the refractive index measured below the gap by 3% on average, while Abbe numbers were about a quarter too high, and absorption near the edge was often only half the measured."}, "notes": ["Local fields would lower the index and the absorption most for light polarised perpendicular to its layers. In our tests on four layered semiconductors, that index less the one within the layers was 0.2 to 0.6 too high, so a large birefringence may be half the real one, and a small one many times too small or of the wrong sign. If p, d or f levels of Te form a band edge, spin–orbit coupling mixes them, which can brighten a weak or forbidden transition, though not one that parity forbids, and can shrink the spread between polarisations.", "The onsets share the error of HSE06's gap. In our tests on 25 oxides of early transition metals to which it gave 2 to 4 eV, HSE06 missed the measured gap, mostly an edge of absorption, by 0.4 eV on average, and was usually too wide.", "Coordinates of k are in the reciprocal axes of the conventional cell.", "The remaining notes are on the crystal's structure and ground state.", "In our tests on thirteen oxides of pentavalent V, the gap in r²SCAN was from 13% narrower than the measured one to 30% wider, and more often wider."], "structure": {"cell": {"a": 7.846, "b": 4.8, "c": 17.574, "beta": 113.23}, "sites": [["Al", "4e", 0.011, 0.2498, 0.1758], ["V", "4e", 0.2766, 0.2272, 0.4288], ["Te", "4e", 0.205, 0.6723, 0.0675], ["Te", "4e", 0.3339, 0.7373, 0.7796], ["O", "4e", 0.0332, 0.0798, 0.5796], ["O", "4e", 0.0989, 0.0449, 0.9008], ["O", "4e", 0.0991, 0.5689, 0.2501], ["O", "4e", 0.2226, 0.5675, 0.8624], ["O", "4e", 0.2342, 0.0769, 0.2148], ["O", "4e", 0.3335, 0.1094, 0.5336], ["O", "4e", 0.3738, 0.6116, 0.1795], ["O", "4e", 0.4522, 0.1234, 0.9196]], "relaxed_in": "r²SCAN+rVV10", "starting_structure": "a measured one from the Crystallography Open Database"}, "values": {"refractive_index_at_long_wavelengths": 2.11, "electronic_permittivity": 4.47, "refractive_index_at_589_nm": 2.18, "refractive_index_at_589_nm_by_polarisation": {"along b": 2.12, "at 46° from c": 2.14, "at 23° from a": 2.27}, "birefringence_at_long_wavelengths": 0.141, "birefringence_at_589_nm": 0.157, "abbe_number": 23, "onset_of_direct_absorption_at_1_per_μm_eV": 3.96, "onset_above_band_gap_eV": 0.02, "onset_of_direct_absorption_at_10_per_μm_eV": 4.53, "direct_absorption_at_589_nm_per_μm": 0, "efficiency_of_an_ideal_solar_cell_0.5_μm_thick_by_direct_absorption_percent": 0.0}, "ground_state": {"method": "r²SCAN+rVV10", "program": "dft", "energy_above_hull_meV_per_atom": 1, "magnetic_order": "none"}, "notes_on_the_results": {"notes": ["Every transition is moved up by 1.00 eV, which makes the least direct gap 3.95 eV, as in HSE06. That is also its band gap, to within 0.02 eV.", "The transition across r²SCAN+rVV10's least direct gap, at a point near k = (0.47, 0, −0.58), is weak: its Kane energy 2|p|²/m is 0.21 eV, as a mean over polarisations. Several states lie at each end, and the Kane energy is summed over those at one end. The first transition at that point whose mean Kane energy is 1 eV or more lies 1.84 eV higher.", "Some polarisation reaches 1 per μm at 3.95 eV, and at 4.24 eV all of them do, a spread of 0.30 eV. The first polarisation lies at 30° from a and the last along b, 90° apart.", "Up to 11 eV, the mean ε₂, smoothed, has peaks of 2.4 at 4.7 eV, 4.4 at 5.5 eV and 6.2 at 8.0 eV."]}, "run_times": {"this_property": ["HSE06 single point with band energies (48 atoms, 18 k-points, bands at 9 k-points): 70 s on 32 vCPUs (AMD EPYC).", "r²SCAN+rVV10 single point with independent-particle optics, 2 runs (48 atoms, 30 k-points): 50 s (1 k-point for the optics, 93 empty bands) and 18 min (154 empty bands) on 16 vCPUs (AMD EPYC).", "Together these used 5.8 vCPU-hours."]}}